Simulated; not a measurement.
{"formula": "Fr3IrH6", "space_group": "Fm-3m", "property": "spin–orbit splittings at the band edges", "method": {"name": "r²SCAN with spin–orbit coupling", "program": "dft", "known_error": "In our tests on 11 semiconductors with no atom heavier than tellurium, r²SCAN's split-off energies were typically 5% under the measured ones (in Carrier and Wei, arXiv:cond-mat/0403409), while its gaps are usually too narrow, and its spin splittings have had only one test against measurement (Sakano et al., arXiv:1205.3005)."}, "notes": ["The bands, and so the gap, were made self-consistent with spin–orbit coupling, with no atom moved.", "The crystal has an inversion, which with time reversal keeps every level twofold, so no band's spins are split.", "The remaining notes are on the crystal's structure and ground state.", "Nearly all the compounds of Fr from which the hull is built are copies of like elements' compounds, so a missing competing phase is likelier than usual.", "The gap in r²SCAN is typically 20 to 30% too narrow, by our tests.", "With spin–orbit coupling a gap in r²SCAN is usually too narrow, so it needn't be nearer the real one than the gap without."], "structure": {"cell": {"a": 9.285}, "sites": [["Fr", "4a", 0, 0, 0], ["Fr", "8c", 0.25, 0.25, 0.25], ["Ir", "4b", 0.5, 0.5, 0.5], ["H", "24e", 0.319, 0, 0]], "relaxed_in": "r²SCAN", "starting_structure": "a guess, made by putting other elements into another crystal's structure, with its cell estimated from like compounds, by learned potentials and a fit to DFT's volumes"}, "values": {"r²SCAN_gap_without_the_coupling_eV": 3.17, "r²SCAN_gap_with_the_coupling_eV": 2.89, "valence_top_at": "Γ", "conduction_bottom_at": "Γ", "valence_split_off_energy_eV": 0.53, "valence_spin_splitting_meV": 0, "valence_spin_splitting_coefficient_α_eV_Å": 0, "conduction_spin_splitting_meV": 0, "conduction_spin_splitting_coefficient_α_eV_Å": 0}, "ground_state": {"method": "r²SCAN", "program": "dft", "energy_above_hull_meV_per_atom": 0, "magnetic_order": "none"}, "notes_on_the_results": {"notes": ["Without the coupling, the valence edge at Γ is a threefold level. With it, the edge there is twofold, counting spins, and a fourfold level lies 529 meV lower, which is the split-off energy. The coupling has the reverse of its sign in p orbitals, so papers often give this energy a minus sign.", "Without the coupling, the conduction edge isn't a threefold level that lies clear of the other bands, so it gets no split-off energy."]}, "run_times": {"this_property": ["r²SCAN+SOC single point with band energies (10 atoms, 4×4×4 k-mesh, with a search for the band edges over many further k-points): 32 s on 16 vCPUs (Intel Xeon)."]}}